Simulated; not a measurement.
{"material": "amorphous Ge₁₆Te₄₂Se₂₉S₁₃", "nominal_atomic_percent": {"Ge": 16.0, "S": 13.0, "Se": 29.0, "Te": 42.0}, "how_its_cells_were_made": "A learned potential (a NEP) cooled 6 melts of about 100 atoms (starting temperature 1200 K) at 0.7 K/ps, under 0.3 GPa, and another, PET-MAD, annealed them. VASP, in r²SCAN+rVV10 without spin, then relaxed each glass's atoms and volume at 0 K. The melts were cooled under a load, which was chosen to bring six trial glasses near their measured densities. So fast a quench leaves more disorder than a real glass has, and the composition may really crystallise or unmix.", "cell": "Number 3 of 6. One cell's values scatter about the glass's.", "atoms_in_the_cell": {"Ge": 16, "S": 13, "Se": 29, "Te": 42}, "structure": {"method": "A learned potential's quench, last relaxed in r²SCAN+rVV10 by our DFT code.", "cubic_cell_side_angstrom": 14.845, "positions_angstrom": {"Ge": [[7.23, 6.57, 11.75], [7.38, 3.2, 10.72], [9.27, 12.08, 9.87], [2.33, 5.49, 13.57], [14.14, 0.54, 10.98], [5.66, 4.1, 13.69], [11.82, 13.82, 12.14], [2.14, 4.12, 4.17], [11.72, 5.74, 8.16], [7.73, 0.41, 8.89], [4.04, 7.12, 10.55], [5.6, 12.69, 10.24], [0.04, 6.95, 14.82], [0.97, 7.22, 3.42], [3.56, 10.01, 9.8], [14.47, 5.45, 6.18]], "S": [[5.41, 3.04, 11.76], [7.41, 0.03, 1.58], [5.26, 11.06, 8.75], [12.26, 5.83, 5.98], [14.06, 13.61, 12.37], [0.22, 4.86, 14.06], [11.13, 3.64, 8.73], [8.95, 10.29, 8.59], [14.77, 4.03, 4.48], [8.42, 1.24, 10.84], [6.04, 6.35, 9.86], [2.64, 5.86, 2.85], [0.64, 7.37, 5.62]], "Se": [[9.73, 1.77, 13.87], [6.77, 3.71, 8.46], [6.85, 3.06, 4.46], [8.12, 2.11, 7.33], [5.16, 9.72, 1.61], [11.8, 0.92, 10.78], [3.99, 12.56, 11.92], [7.62, 7.67, 2.54], [13.82, 6.97, 2.12], [8.76, 4.73, 11.88], [2.48, 5.45, 11.21], [14.22, 12.28, 1.3], [5.81, 6.48, 13.65], [11.31, 11.74, 11.04], [13.75, 8.37, 13.29], [2.56, 2.13, 2.92], [2.34, 7.6, 14.68], [7.62, 12.48, 11.49], [4.29, 9.06, 11.87], [8.4, 8.62, 11.64], [5.42, 14.71, 8.98], [3.53, 3.74, 14.67], [3.46, 4.27, 6.09], [9.34, 13.72, 8.15], [9.68, 6.9, 8.45], [13.32, 6.94, 9.33], [3.13, 8.03, 8.55], [12.26, 2.39, 7.31], [0.73, 2.2, 11.85]], "Te": [[7.63, 12.55, 2.0], [11.14, 9.03, 8.74], [8.64, 9.55, 4.11], [8.33, 5.02, 5.49], [12.27, 11.43, 0.02], [5.23, 12.16, 0.19], [5.66, 0.02, 4.94], [5.59, 4.11, 2.56], [12.72, 10.2, 4.14], [5.24, 0.23, 0.23], [10.7, 14.11, 14.51], [6.9, 12.4, 4.7], [0.41, 4.58, 8.5], [1.47, 11.44, 10.26], [12.37, 3.1, 1.75], [2.24, 12.05, 0.16], [2.59, 0.3, 11.74], [11.93, 6.87, 12.38], [3.36, 13.77, 5.98], [5.99, 6.56, 5.55], [13.37, 0.43, 1.61], [10.18, 6.61, 14.5], [0.13, 11.75, 6.28], [8.72, 8.99, 14.12], [11.25, 2.67, 4.95], [11.4, 13.38, 3.94], [9.58, 0.55, 4.43], [7.41, 3.2, 0.56], [10.79, 11.31, 5.81], [2.0, 2.54, 7.43], [7.0, 8.88, 6.41], [11.08, 9.68, 1.97], [11.75, 3.26, 13.95], [9.43, 6.01, 3.08], [0.5, 0.78, 3.72], [14.64, 10.14, 8.48], [2.19, 13.27, 3.54], [13.47, 14.02, 6.88], [0.53, 0.04, 8.71], [2.23, 14.73, 14.47], [1.35, 9.67, 2.75], [3.87, 10.36, 3.68]]}}, "density": {"method": "The volume that VASP's r²SCAN+rVV10 gave after the learned potential's quench.", "known_error": "It was about 4% under the measured density in 32 chalcogenide glasses and films.", "g_per_cm3": 4.68}, "thermal_conductivity": {"method": "Calculated by the harmonic theory of Allen and Feldman, in r²SCAN+rVV10 without spin, by our plane-wave PAW DFT code. That relaxed the cell's atoms again at its volume, to 0.003 eV/Å, and found its force constants by perturbation theory, at 300 eV and Γ. They were interpolated to 4×4×4 wavevectors, with the long-ranged forces of the Born charges. A mode's diffusivity sums its couplings to the others by the heat flux, and we gave that sum's delta function a Gaussian's standard deviation of 0.34 meV, which is four spacings of the lower half of the modes. The modes have Bose–Einstein statistics, and the structure is frozen at every temperature. Anharmonicity, the long free paths of sound waves, any electrons' heat and a film's interfaces are left out.", "known_error": "It usually reads low, and it failed its check on changes. For about 35 chalcogenide glasses and films at room temperature, it gave a median of about 0.75 of the measured value, and 0.6 to 1.15 for eight in ten. Most bulk selenides read about 0.7, as did Ge₂Sb₂Te₅, the best-measured film, while one laboratory's films and two Te-rich glasses mostly read high. It followed the changes among bulk Ge–Ga–Se glasses, but among like tellurides it did worse than assuming none. Other temperatures are unchecked, and many such glasses soften or crystallise below 600 K.", "at_300_k_w_per_m_k": 0.128, "along_x_y_and_z_at_300_k_w_per_m_k": [0.124, 0.149, 0.11], "by_temperature_w_per_m_k": {"100 K": 0.119, "150 K": 0.124, "200 K": 0.126, "250 K": 0.127, "300 K": 0.128, "400 K": 0.128, "500 K": 0.129, "600 K": 0.129}}, "dielectric_response": {"method": "Perturbation theory in r²SCAN+rVV10 by our DFT code, on one shifted k-point, with the ions' part from the harmonic modes at Γ. One soft mode can dominate that part in a cell.", "known_error": "These weren't checked against measurements, and defect levels in a quenched cell's gap can inflate them. In 99 chalcogenide cells the electronic constant was a median 6% above that of a method in VASP, and the static one 9%. In this cell, the program warned that the k-points may be too few for this response.", "electronic_dielectric_constant": 10.3, "static_dielectric_constant": 18.4, "mean_born_charges_e": {"Ge": 2.7, "S": -1.69, "Se": -1.3, "Te": 0.39}}, "run_times": ["r²SCAN+rVV10 relaxation, perturbation theory with a field and Allen–Feldman sums in our DFT code (100 atoms): 1,065 s on 16 vCPUs (AMD EPYC)."]}